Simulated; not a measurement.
{"formula": "Mn2CrV3(PO4)6", "space_group": "P1", "property": "refractive index and optical absorption", "method": {"name": "r²SCAN+U by independent particles, moved to HSE06's gap, without excitons, local fields, phonons or spin–orbit coupling", "program": "dft", "known_error": "We have no test on magnets, and in our tests on 54 other crystals with direct gaps over 1.2 eV, it missed the refractive index measured below the gap by 3% on average."}, "notes": ["HSE06 can hold up moments and open a false gap in a compound that is really a metal, as many with one d electron or a mixed valence are.", "The onsets share the error of HSE06's gap. In our tests on 44 magnetic insulators of 3d metals, HSE06 missed the measured gap, mostly an edge of absorption, by 0.7 eV on average, and was usually too wide.", "The remaining notes are on the crystal's structure and ground state.", "In our tests on oxides, the gap in r²SCAN with a U missed measured ones by 0.5 eV on average, and was about as often too wide as too narrow.", "r²SCAN+U can choose the wrong magnetic order, or give one to a crystal that really has none.", "With a U, an order of the d orbitals can distort a crystal far more than it really does."], "caution": "Some of these results are doubtful; see the notes after them.", "values": {"refractive_index_at_long_wavelengths": 1.88, "electronic_permittivity": 3.52, "refractive_index_at_589_nm": 1.79, "refractive_index_at_589_nm_by_polarisation": {"at 58° from b": 1.68, "at 16° from c": 1.8, "at 38° from b": 1.88}, "birefringence_at_long_wavelengths": 0.056, "birefringence_at_589_nm": 0.201, "abbe_number": null, "onset_of_direct_absorption_at_1_per_μm_eV": 1.79, "onset_above_band_gap_eV": 0.01, "onset_of_direct_absorption_at_10_per_μm_eV": 1.91, "direct_absorption_at_589_nm_per_μm": 1.2, "efficiency_of_an_ideal_solar_cell_0.5_μm_thick_by_direct_absorption_percent": 17.4}, "structure": {"cell": {"a": 8.487, "b": 8.498, "c": 8.516, "alpha": 60.11, "beta": 60.24, "gamma": 60.23}, "sites": [["Mn", "1a", 0, 0, 0], ["Mn", "1a", 0.4989, 0.4992, 0.5004], ["Cr", "1a", 0.641, 0.6407, 0.6413], ["V", "1a", 0.1453, 0.1445, 0.1445], ["V", "1a", 0.3571, 0.3596, 0.3595], ["V", "1a", 0.8558, 0.8549, 0.8554], ["P", "1a", 0.0379, 0.4592, 0.753], ["P", "1a", 0.2506, 0.9588, 0.5419], ["P", "1a", 0.4589, 0.7514, 0.0373], ["P", "1a", 0.5422, 0.2494, 0.9585], ["P", "1a", 0.7517, 0.0374, 0.4592], ["P", "1a", 0.9583, 0.5414, 0.251], ["O", "1a", 0.0019, 0.3798, 0.1865], ["O", "1a", 0.0621, 0.2627, 0.9184], ["O", "1a", 0.0847, 0.935, 0.737], ["O", "1a", 0.117, 0.5091, 0.308], ["O", "1a", 0.1863, 0.002, 0.38], ["O", "1a", 0.2318, 0.4509, 0.5906], ["O", "1a", 0.2623, 0.916, 0.0635], ["O", "1a", 0.304, 0.1188, 0.5118], ["O", "1a", 0.3799, 0.185, 0.0003], ["O", "1a", 0.4145, 0.765, 0.552], ["O", "1a", 0.4493, 0.5867, 0.2315], ["O", "1a", 0.4895, 0.699, 0.8774], ["O", "1a", 0.5104, 0.3007, 0.119], ["O", "1a", 0.5519, 0.4138, 0.7648], ["O", "1a", 0.5875, 0.2313, 0.4501], ["O", "1a", 0.6187, 0.8175, 0.9965], ["O", "1a", 0.6991, 0.8774, 0.4889], ["O", "1a", 0.7381, 0.0837, 0.9332], ["O", "1a", 0.7645, 0.5513, 0.4147], ["O", "1a", 0.8179, 0.9943, 0.6195], ["O", "1a", 0.8778, 0.4902, 0.6997], ["O", "1a", 0.9172, 0.0631, 0.2635], ["O", "1a", 0.9366, 0.7368, 0.085], ["O", "1a", 0.9945, 0.619, 0.8204]], "relaxed_in": "r²SCAN+U (U = 1.7 eV on Mn, 1 eV on Cr and 1 eV on V)", "starting_structure": "a calculated one from the Materials Project"}, "ground_state": {"method": "r²SCAN+U", "program": "dft", "energy_above_hull_meV_per_atom": 1, "magnetic_order": "antiferromagnetic", "kind_of_order_is_decided_in_this_method": false}, "notes_on_the_results": {"notes": ["Every transition is moved up by 1.31 eV, which makes the least direct gap 1.79 eV, as in HSE06. That is also its band gap, to within 0.02 eV.", "The transition across r²SCAN+U's least direct gap is weak: its Kane energy 2|p|²/m is 0.02 eV, as a mean over polarisations. That is summed over the 2 transitions within about 0.03 eV of the lowest. No transition at that point up to 3.0 eV higher has a mean Kane energy of 1 eV.", "Up to 9 eV, the mean ε₂, smoothed, has 6 peaks, of which the lowest in energy and the most prominent are 1.1 at 1.9 eV, 2.0 at 4.2 eV, 2.1 at 5.1 eV and 2.0 at 7.9 eV.", "Light of 589 nm lies above the direct gap, so the index there is the real part of a complex one, which we haven't tested and which can change fast with the wavelength. The mean index rises by 0.0016 from 656 to 486 nm, for an Abbe number of 494.4, which doesn't count, since the crystal absorbs at or near those wavelengths.", "The mean indices, the absorption, its onsets and the efficiency are from n and k averaged over the three principal polarisations, whose permittivities are the eigenvalues of the complex tensor. The electronic permittivity is the mean of those eigenvalues in the static limit, and so needn't be the mean index squared. At 589 nm the three polarisations have indices of 1.68, 1.80 and 1.88, and coefficients 4πk/λ of 1.9, 1.0 and 0.72 per μm. Where the polarisations differ much, a real film or powder can be far from their mean, depending on its grains' size and orientation.", "Sunlight (AM1.5G) offers 20.1 mA/cm² above the band gap of 1.78 eV, of which a film 500 nm thick on a mirror, with no reflection at its front, absorbs 12.9. With only the radiative loss of a perfect absorber with that gap, a film's efficiency would be 17.4%. That is as uncertain as the absorption near the edge.", "The shift exceeds the gap that it corrects, so the strength of the absorption near the edge is uncertain. Where that absorption is strong, the index is uncertain too, even at long wavelengths. In a magnet one shift for all transitions is crude, and those within an ion's own shell, which colour many such crystals, are missing.", "The remaining notes are on the crystal's structure and ground state.", "The crystal's structure is within 0.1 Å of space group R3.", "The crystal's relaxation began in space group R3 with 36 atoms in the primitive cell, and didn't keep that symmetry."]}, "run_times": {"this_property": ["HSE06 single point with band energies (72 atoms, 8 k-points, bands at 5 k-points, spin-polarised): 6.8 min on 32 vCPUs (AMD EPYC).", "r²SCAN+U single point with independent-particle optics (72 atoms, 45 k-points, 255 empty bands, spin-polarised): 75 min on 32 vCPUs (AMD EPYC).", "r²SCAN+U single point with independent-particle optics (72 atoms, 45 k-points, 1 k-point for the optics, 141 empty bands, spin-polarised): 25 min on 16 vCPUs (AMD EPYC).", "Together these used 50 vCPU-hours."]}}